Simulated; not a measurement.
{"formula": "V5Fe3", "space_group": "P4/mmm", "property": "Bader charges", "method": {"name": "r²SCAN, with Bader's analysis of the density", "program": "our DFT code", "known_error": "In our tests on over 100 crystals, our DFT code's and VASP's mean charges of an element differed by 0.01 e in the median, and by about 0.3 e at most, in perchlorates, where our DFT code's match a calculation with all the electrons."}, "notes": ["Sites are numbered by element in the order of the structure's list, and are given only where an element's atoms differ by 0.05 e or more.", "A Bader charge is not an oxidation state: in a salt it's usually smaller, and in an alloy it also counts how the atoms share the space.", "Our own script averages the atoms' charges, and gives any maximum of the density on a bond between two like atoms of a non-metal or metalloid to those atoms.", "Electrons between the atoms, as in an electride, count as an atom's unless the density has a maximum there.", "The remaining notes are on the crystal's structure and ground state.", "r²SCAN puts the magnetic metals Cr, Fe and Co too low in energy beside many of their compounds, so one that has been made can seem unstable, most of all where that element is among its competing phases.", "r²SCAN can give a metal moments that are too large, or that the real one lacks, and can choose the wrong order."], "values": {"mean_charges_e": {"V": 0.51, "Fe": -0.85}, "charges_of_unlike_sites_e": {"V1": 0.79, "V2": 0.44, "V3": 0.44}, "mean_basin_volumes_Å3": {"V": 11.5, "Fe": 14.9}}, "structure": {"cell": {"a": 2.961, "c": 11.669}, "sites": [["V", "1a", 0, 0, 0], ["V", "2g", 0, 0, 0.248], ["V", "2h", 0.5, 0.5, 0.3762], ["Fe", "1b", 0, 0, 0.5], ["Fe", "2h", 0.5, 0.5, 0.1246]], "relaxed_in": "r²SCAN", "starting_structure": "a calculated one from the Alexandria database"}, "ground_state": {"method": "r²SCAN", "program": "our DFT code", "energy_above_hull_meV_per_atom": 19, "magnetic_order": "ferrimagnetic"}, "run_times": {"this_property": ["Our DFT code, r²SCAN single point with Bader charges (8 atoms, 864 k-points, spin-polarised): 78 s on 4 vCPUs (AMD EPYC)."]}}